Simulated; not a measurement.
{"formula": "CaAu4Cd2", "space_group": "I4/mmm", "property": "Bader charges", "method": {"name": "r²SCAN, with Bader's analysis of the density", "program": "our DFT code", "known_error": "In our tests on over 100 crystals, our DFT code's and VASP's mean charges of an element differed by 0.01 e in the median, and by about 0.3 e at most, in perchlorates, where our DFT code's match a calculation with all the electrons."}, "notes": ["A Bader charge is not an oxidation state: in a salt it's usually smaller, and in an alloy it also counts how the atoms share the space.", "Our own script averages the atoms' charges, and gives any maximum of the density on a bond between two like atoms of a non-metal or metalloid to those atoms.", "Electrons between the atoms, as in an electride, count as an atom's unless the density has a maximum there.", "The values leave out spin–orbit coupling."], "values": {"mean_charges_e": {"Ca": 1.49, "Au": -0.62, "Cd": 0.5}, "mean_basin_volumes_Å3": {"Ca": 13.8, "Au": 23.8, "Cd": 16.6}}, "structure": {"cell": {"a": 7.153, "c": 5.556}, "sites": [["Ca", "2a", 0, 0, 0], ["Au", "8h", 0.3032, 0.3032, 0], ["Cd", "4d", 0, 0.5, 0.25]], "relaxed_in": "r²SCAN", "starting_structure": "a calculated one from the Materials Project"}, "ground_state": {"method": "r²SCAN", "program": "our DFT code", "energy_above_hull_meV_per_atom": 0, "magnetic_order": "none"}, "run_times": {"this_property": ["Our DFT code, r²SCAN single point with Bader charges (7 atoms, 9×9×9 k-mesh): 19 s on 4 vCPUs (AMD EPYC)."]}}